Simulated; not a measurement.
{"formula": "Ca2Rh3P2", "space_group": "C2/m", "property": "optical response and colour of a metal", "method": {"name": "r²SCAN", "program": "dft", "known_error": "In our tests on 21 metals, its reflectance near 633 nm missed the measured one by 4 percentage points in the median, but by 19 to 28 in copper, TiN and AuAl₂, and in an earlier test by 38 in VN."}, "notes": ["The spectrum is that of independent particles, without local fields or spin–orbit coupling. The free electrons' damping isn't calculated, but taken as 0.1 eV. The transitions between bands are smeared by 0.1 eV, and their lifetimes, which would smooth peaks and dips, are left out.", "A reflectance is a flat surface's at normal incidence, and the colour is that of its mirror reflection in daylight. They and ε are means over polarisations. The film is free-standing and has that mean ε, and the sunlight is AM1.5G. The sphere is far smaller than the wavelength, and a value for a range is a mean over photon energy.", "The lowest plasmon is taken as the first energy at which ε₁ rises through zero with an ε₂ under 2, or under 5 if that zero is sharp. The strongest peak of energy loss can lie far higher. Over 8 eV ε₁ often grazes zero, so the plasmon can be many eV wide, and another zero could have counted. Its energy hasn't been tested against measurement."], "values": {"unscreened_plasma_energy_of_free_electrons_eV": 3.41, "least_unscreened_plasma_energy_over_polarisations_eV": 1.82, "polarisation_of_plasmon_and_onset": "in the direction in which the crystal conducts best", "lowest_plasmon_eV": 17.17, "interband_onset_eV": null, "reflectance_percent": {"450 nm": 42, "550 nm": 44, "633 nm": 48, "650 nm": 50}, "permittivity_at_633_nm": {"ε1": -0.58, "ε2": 13}, "interband_ε2": {"0.5 eV": 50, "0.75 eV": 47, "1 eV": 29, "1.25 eV": 22, "1.5 eV": 17, "2 eV": 13, "3 eV": 10, "5 eV": 5.4}, "plasmonic_quality_−ε1/ε2_at_633_nm": 0.04, "colour_CIELAB": {"L*": 73, "a*": 1, "b*": 2, "C*": 3}, "sunlight_absorbed_by_an_opaque_piece_percent": 46, "daylight_through_a_10_nm_film_percent": 34, "width_of_hyperbolic_range_eV": 0.0, "absorption_of_a_small_sphere_in_water_um2_per_um3": {"400 to 700 nm": 19, "700 to 1350 nm": 6.2}, "mean_interband_ε2_from_800_to_2500_nm": 33}, "structure": {"cell": {"a": 10.427, "b": 3.685, "c": 7.013, "beta": 114.84}, "sites": [["Ca", "4i", 0.3691, 0, 0.2277], ["Rh", "2a", 0, 0, 0], ["Rh", "4i", 0.1429, 0, 0.4272], ["P", "4i", 0.3531, 0, 0.7681]], "relaxed_in": "r²SCAN", "starting_structure": "a calculated one from the Alexandria database"}, "ground_state": {"method": "r²SCAN", "program": "dft", "energy_above_hull_meV_per_atom": 103, "magnetic_order": "none"}, "notes_on_the_results": {"notes": ["The free electrons' plasma energy is 3.41 eV (4.4 along b, 3.5 at 47° from c and 1.8 at 22° from a). The plasmon is given for light polarised in the direction in which the crystal conducts best. That polarisation's ε₁ first rises through zero at 2.07 eV, but with an ε₂ of 11 that is too damped to count as a plasmon. The lowest zero that is sharp, or has little loss, is the plasmon at 17.17 eV.", "Up to 8 eV, the mean ε₂ of the transitions between bands has a local peak of 6.7 at 5.8 eV. For light polarised in the direction in which the crystal conducts best, the ε₂ of the transitions between bands is already over 1 at 0.3 eV, the lowest energy that is looked at, so no onset is given. A clear window, in which it stays under 1 just above the plasmon, is looked for only where the plasmon lies under 5 eV.", "At 633 nm, by axis, ε is −2.8 + 11i along b, −2.4 + 13i at 48° from a and 3.5 + 16i at 23° from c. Depending on the polarisation, the reflectance runs from 44 to 51%, a contrast of 6 points by the unrounded values.", "The absorption of a small sphere of it in water has no strong, clear peak between 0.5 and 5 eV, but rises to 55 μm² per μm³ by 5 eV. The sphere's plasmon needs ε₁ near −3.5 and a small ε₂.", "From 0.36 eV to 5.15 eV, ε₁ is negative for one polarisation and positive for another, and that is the widest of several such stretches. But to count as hyperbolic it has to be larger in size than ε₂ in both, and no such range is 0.05 eV wide. Within that stretch it comes nearest at 0.81 eV, where ε is −50 + 61i along b and 19 + 24i at 22° from a."]}, "run_times": {"this_property": ["r²SCAN single point with independent-particle optics (7 atoms, 525 k-points, 104 bands, k·p interpolation between the k-points): 4.1 min on 4 vCPUs (Intel Xeon)."]}}